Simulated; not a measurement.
{"property": "hyperfine couplings of a paramagnetic defect, as ESR and ENDOR would see them", "host": "bixbyite In₂O₃", "formula": "In2O3", "defect": "F on a site of O next to Zn on a site of In", "symbol": "F_O–Zn_In", "charge": 1, "spin_S": "1/2", "lies_on": "site 2 of In's 2 kinds (6 O at a mean 2.19 Å in the crystal)", "method": "Every coupling is calculated by DFT, and not measured, in the plane-wave PAW program VASP 6.6.1 (a patched build), with the tensors as in Szász, Hornos, Marsman and Gali (Phys. Rev. B 88, 075202). Each is under its method's name: the screened hybrid HSE06; DD-PBE0, an unscreened hybrid with a share of 1/ε∞ = 0.232 of exact exchange (with ε∞ from r²SCAN in our DFT code); the meta-GGA r²SCAN; or the GGA PBEsol. With less exact exchange a trapped carrier tends to spread further. The cell has 160 sites, on r²SCAN's lattice from our DFT code, with the Γ point alone, a cutoff of 400 eV and the PAW files F, In_d, O and Zn_GW. The starting structure and the spin came from an earlier search over sites, shapes and spins, in r²SCAN and HSE06 in our DFT code. HSE06 relaxed it at that spin, aiming at forces under 0.05 eV/Å. Each method was then made self-consistent at that one structure and spin, from HSE06's orbitals. The contact term includes VASP's perturbative term for the core's polarisation at F and O, which VASP finds with a GGA's potential in every method. It leaves out the frozen core's polarisation at In and Zn. The calculation is scalar-relativistic, with no spin–orbit coupling, and so has no g shift and no orbital term. It has no vibrations either. Nuclear spins, moments and abundances are from EasySpin's table, after Stone (IAEA INDC(NDS)-0658 and 0650). For Zn the quadrupole moment is from Stone's later table (INDC(NDS)-0833).", "lab_check": "For nuclei other than transition-metal guests' own, the method passed its check against 73 measured couplings of 45 centres: HSE06's median error in a coupling's size was 7%, with 65 within 30%. DD-PBE0's was 7%, r²SCAN's 10% and PBEsol's 19%. HSE06's median error in 16 measured quadrupole couplings' sizes was 8%, and 58 of 71 centres had the point group of their source's model. Signs weren't checked, and many of the measured values were read from abstracts or from others' tables. Another 8 measured centres have no finished calculation.", "known_error": "In tests in HSE06 on a few centres, the largest coupling of the atom with the most spin changed by up to 7% in a cell twice as large (5 centres, in SiC, AlN, Si₃N₄ and HfO₂), by up to 3% with a higher cutoff and finer grids (9 centres), and by under 1% when relaxed further (10). In the first two of those tests, weaker couplings changed by up to 11% and 6%. All of those were at the Γ point. For five more centres in smaller cells of InGaZnO₄, In₂O₃ and ZnO, three of them at a mean-value point, the higher cutoff and finer grids changed none by over 4%. In narrower gaps the spin reaches further, and the errors are larger: for Se⁺ in Si, in PBEsol, 512 sites on a mesh changed the nearest Si's coupling by about 20%, and a weaker one by over a factor of two. Each PAW file was tested on a few small radicals or free ions, against all-electron X2C in PySCF in the same functional, with the coupling's operator by our own code. Each isotope below has VASP's error in a for the worst test with s-like spin, and for the worst with pure p or d spin, whose a comes from polarisation alone, where there was such a test. Those errors are percentages of the all-electron HSE06 value, and a positive one lies on the side away from zero. With p or d spin, much of r²SCAN's and PBEsol's difference from HSE06 in a is this error in the core's treatment, so b and the atoms' spins compare the functionals more fairly. The field gradients weren't tested in that way. Quadrupole couplings of B, Zn, Ga, Ge and In may be somewhat off. Searching 61 defects again, with three times the random moves, found a lower state at 7 of their 183 stable charges (4%).", "definitions": "Couplings are for H = S·A·I, with the state's whole spin S, and include the sign of the isotope's magnetic moment. The isotropic part a is the contact term. The axial part b is half of the dipolar principal value of largest size, so an axial tensor has a + 2b along its axis and a − b across it. At g = 2, 28.0 MHz splits a line by 1 mT. Vzz is the electric field gradient's principal value of largest size, and η is |Vxx − Vyy|/|Vzz|. In the methods other than HSE06, b and Vzz are from the principal values whose axes lie nearest to HSE06's. An atom's spin is the net spin, in electrons, of all the space that is nearer to it than to any other atom, so a vacancy's is shared among its neighbours. The parts by angular momentum are those within its PAW sphere, which misses much of a diffuse orbital and can take in some of a neighbour's. Places are in Å from the defect's middle. They and the axes are in the Cartesian frame of the primitive cell below. A small v is a vacancy.", "notes": ["The a of Zn is rough here, as it leaves out the core's polarisation. VASP's term for that is 12% of it in PBEsol."], "structure_in_HSE06": {"in_words": "One Zn lies on a 6-fold site of In, with 5 O at 2.04 to 2.12 Å and 1 F at 2.57 Å. One F lies on a 4-fold site of O, with 3 In at 2.18 to 2.35 Å, 1 Zn at 2.57 Å and 3 O at 2.72 to 2.80 Å. Those two atoms are 2.57 Å apart.", "atoms_as_element_x_y_z_spin": ["Zn -0.39 -0.77 0.95 0.01", "F 0.39 0.77 -0.95 0.00", "O 0.40 -1.98 2.40 0.00", "O -1.96 -1.45 -0.17 0.42", "O -1.98 0.24 1.77 0.44", "O 0.78 -1.93 -0.37 0.02", "O 0.75 0.76 1.87 0.01", "In -0.81 2.38 -1.81 0.00", "In 1.87 -0.68 -1.75 0.00", "In 1.82 1.94 0.49 0.00", "O 0.43 3.42 -0.33 0.00", "O 3.09 0.38 -0.33 0.00", "O -1.85 0.78 -2.69 0.00"]}, "spin_on_all_atoms_by_element": {"HSE06": {"F": 0.0, "In": -0.03, "O": 1.01, "Zn": 0.01}, "DD-PBE0": {"F": 0.0, "In": -0.02, "O": 1.01, "Zn": 0.02}, "r²SCAN": {"F": 0.0, "In": -0.02, "O": 0.98, "Zn": 0.05}, "PBEsol": {"F": 0.0, "In": -0.01, "O": 0.95, "Zn": 0.06}}, "isotopes": {"⁶⁷Zn": {"I": "5/2", "γ/2π_MHz/T": 2.669, "Q_barn": 0.122, "natural_abundance_percent": 4.1, "tests_on_radicals": {"with s-like spin": {"all_electron_a_in_HSE06_MHz": 577, "VASP's_error_percent": {"HSE06": -2, "r²SCAN": -1, "PBEsol": 0}}, "VASP's_error_in_b_in_HSE06_percent": 3}}, "¹⁹F": {"I": "1/2", "γ/2π_MHz/T": 40.078, "natural_abundance_percent": 100.0, "tests_on_radicals": {"with s-like spin": {"all_electron_a_in_HSE06_MHz": 999, "VASP's_error_percent": {"HSE06": -1, "r²SCAN": 7, "PBEsol": 0}}, "with pure p spin": {"all_electron_a_in_HSE06_MHz": 153, "VASP's_error_percent": {"HSE06": 32, "r²SCAN": 205, "PBEsol": 59}}, "VASP's_error_in_b_in_HSE06_percent": 1}}, "¹⁷O": {"I": "5/2", "γ/2π_MHz/T": -5.774, "Q_barn": -0.0256, "natural_abundance_percent": 0.038, "tests_on_radicals": {"with s-like spin": {"all_electron_a_in_HSE06_MHz": -275, "VASP's_error_percent": {"HSE06": 3, "r²SCAN": 15, "PBEsol": 6}}, "with pure p spin": {"all_electron_a_in_HSE06_MHz": -58.8, "VASP's_error_percent": {"HSE06": 5, "r²SCAN": 69, "PBEsol": 19}}, "VASP's_error_in_b_in_HSE06_percent": 2}}, "¹¹⁵In": {"I": "9/2", "γ/2π_MHz/T": 9.386, "Q_barn": 0.77, "natural_abundance_percent": 95.71, "tests_on_radicals": {"with s-like spin": {"all_electron_a_in_HSE06_MHz": 3007, "VASP's_error_percent": {"HSE06": -3, "r²SCAN": 0, "PBEsol": 1}}, "with pure p spin": {"all_electron_a_in_HSE06_MHz": -489, "VASP's_error_percent": {"HSE06": -3, "r²SCAN": 2, "PBEsol": -2}}, "VASP's_error_in_b_in_HSE06_percent": 0}}}, "about_the_shells": "No symmetry was imposed on the runs. The approximate point group has those of the crystal's operations that keep the nearby atoms within 0.07 Å (0.2 Å in a flexible network, if its bonds match), and the main spins and their couplings within 15%, in HSE06 or on a mesh if one was run. Spins and tensors are averaged over it, since the supercell and its k-point often have less symmetry than the defect. Where they split like nuclei by more than that, the group found is too low. A shell is the nuclei of one element that lie about as far from the defect's middle and whose principal values match within about 5% of the largest, by symmetry or by chance. Its values are their mean, and its place, neighbours and axis are those of one of them. Only the defect's own atoms, those with the most spin and the most strongly coupled are given, and none that lies nearly as close to the defect's image in the next cell. The values are for one frozen structure, whose spin can be gathered on fewer atoms than ESR finds. A real centre that hops or tunnels between like distortions shows their average, and one on another of the host's sites may differ.", "approximate_point_group": "C1", "shells": [{"nucleus": "⁶⁷Zn", "count": 1, "role": "the defect's own", "place_Å": "-0.39 -0.77 0.95", "from_the_nearest_atom_with_the_most_spin_Å": 2.06, "neighbours": "5 O at 2.04 to 2.12 Å", "spin_on_each_atom": {"HSE06": 0.014, "DD-PBE0": 0.016, "r²SCAN": 0.046, "PBEsol": 0.06}, "spin_in_its_sphere_in_HSE06": {"s": -0.014, "p": -0.009, "d": 0.04}, "isotropic_a_MHz": {"HSE06": -61.0, "DD-PBE0": -60.0, "r²SCAN": -56.9, "PBEsol": -36.7}, "axial_b_MHz": {"HSE06": -4.3, "DD-PBE0": -4.52, "r²SCAN": -7.53, "PBEsol": -8.32}, "principal_values_in_HSE06_MHz": [-69.6, -58.7, -54.7], "axis_of_b_in_HSE06": "0.07 0.75 -0.66", "quadrupole_coupling_eQVzz/h_MHz": {"HSE06": 13.6, "DD-PBE0": 13.4, "r²SCAN": 10.9, "PBEsol": 11.0}, "η_in_HSE06": 0.28}, {"nucleus": "¹⁹F", "count": 1, "role": "the defect's own", "place_Å": "0.39 0.77 -0.95", "from_the_nearest_atom_with_the_most_spin_Å": 3.65, "neighbours": "3 In at 2.18 to 2.35 Å", "spin_on_each_atom": {"HSE06": -0.002, "DD-PBE0": -0.002, "r²SCAN": -0.002, "PBEsol": -0.001}, "spin_in_its_sphere_in_HSE06": {"p": -0.001}, "isotropic_a_MHz": {"HSE06": -5.8, "DD-PBE0": -5.87, "r²SCAN": -8.31, "PBEsol": -6.34}, "core's_part_of_a_in_HSE06_MHz": 0.84, "axial_b_MHz": {"HSE06": -0.34, "DD-PBE0": -0.34, "r²SCAN": -0.22, "PBEsol": -0.37}, "principal_values_in_HSE06_MHz": [-6.48, -5.8, -5.14]}, {"nucleus": "¹⁷O", "count": 1, "role": "the one with the most spin in HSE06", "place_Å": "-1.98 0.24 1.77", "neighbours": "1 Zn at 2.06 Å and 3 In at 2.22 to 2.38 Å", "spin_on_each_atom": {"HSE06": 0.441, "DD-PBE0": 0.437, "r²SCAN": 0.372, "PBEsol": 0.319}, "spin_in_its_sphere_in_HSE06": {"s": 0.009, "p": 0.38}, "isotropic_a_MHz": {"HSE06": -46.8, "DD-PBE0": -44.8, "r²SCAN": -61.8, "PBEsol": -26.9}, "core's_part_of_a_in_HSE06_MHz": 61.2, "axial_b_MHz": {"HSE06": -69.6, "DD-PBE0": -69.1, "r²SCAN": -58.6, "PBEsol": -48.6}, "principal_values_in_HSE06_MHz": [-186, 23.1, 22.5], "axis_of_b_in_HSE06": "-0.11 0.66 0.75", "quadrupole_coupling_eQVzz/h_MHz": {"HSE06": -8.09, "DD-PBE0": -8.03, "r²SCAN": -6.85, "PBEsol": -5.94}, "η_in_HSE06": 0.15}, {"nucleus": "¹⁷O", "count": 1, "place_Å": "-1.96 -1.45 -0.17", "from_the_nearest_atom_with_the_most_spin_Å": 2.57, "neighbours": "1 Zn at 2.05 Å and 3 In at 2.24 to 2.39 Å", "spin_on_each_atom": {"HSE06": 0.419, "DD-PBE0": 0.415, "r²SCAN": 0.353, "PBEsol": 0.303}, "spin_in_its_sphere_in_HSE06": {"s": 0.009, "p": 0.363}, "isotropic_a_MHz": {"HSE06": -45.5, "DD-PBE0": -43.6, "r²SCAN": -59.0, "PBEsol": -25.9}, "core's_part_of_a_in_HSE06_MHz": 58.4, "axial_b_MHz": {"HSE06": -66.4, "DD-PBE0": -65.9, "r²SCAN": -55.6, "PBEsol": -46.1}, "principal_values_in_HSE06_MHz": [-178, 21.1, 20.5], "axis_of_b_in_HSE06": "0.08 0.67 0.74", "quadrupole_coupling_eQVzz/h_MHz": {"HSE06": -7.67, "DD-PBE0": -7.62, "r²SCAN": -6.51, "PBEsol": -5.68}, "η_in_HSE06": 0.15}, {"nucleus": "¹¹⁵In", "count": 1, "place_Å": "-0.70 -2.77 -1.72", "from_the_nearest_atom_with_the_most_spin_Å": 4.78, "neighbours": "6 O at 2.12 to 2.39 Å", "spin_on_each_atom": {"HSE06": -0.003, "DD-PBE0": -0.003, "r²SCAN": -0.003, "PBEsol": -0.001}, "spin_in_its_sphere_in_HSE06": {"s": -0.006, "p": -0.004, "d": 0.005}, "isotropic_a_MHz": {"HSE06": -165, "DD-PBE0": -160, "r²SCAN": -135, "PBEsol": -92.8}, "axial_b_MHz": {"HSE06": 1.95, "DD-PBE0": 1.99, "r²SCAN": 1.5, "PBEsol": 1.72}, "principal_values_in_HSE06_MHz": [-167, -166, -161], "axis_of_b_in_HSE06": "-0.41 0.72 0.57", "quadrupole_coupling_eQVzz/h_MHz": {"HSE06": -113, "DD-PBE0": -112, "r²SCAN": -106, "PBEsol": -106}, "η_in_HSE06": 0.17}, {"nucleus": "¹¹⁵In", "count": 1, "place_Å": "-0.71 1.57 3.28", "from_the_nearest_atom_with_the_most_spin_Å": 2.38, "neighbours": "6 O at 2.12 to 2.38 Å", "spin_on_each_atom": {"HSE06": -0.003, "DD-PBE0": -0.003, "r²SCAN": -0.003, "PBEsol": -0.001}, "spin_in_its_sphere_in_HSE06": {"s": -0.006, "p": -0.004, "d": 0.005}, "isotropic_a_MHz": {"HSE06": -162, "DD-PBE0": -157, "r²SCAN": -129, "PBEsol": -87.7}, "axial_b_MHz": {"HSE06": 1.98, "DD-PBE0": 2.0, "r²SCAN": 1.4, "PBEsol": 1.51}, "principal_values_in_HSE06_MHz": [-164, -164, -158], "axis_of_b_in_HSE06": "0.32 0.71 0.63", "quadrupole_coupling_eQVzz/h_MHz": {"HSE06": -118, "DD-PBE0": -117, "r²SCAN": -110, "PBEsol": -110}, "η_in_HSE06": 0.17}, {"nucleus": "¹¹⁵In", "count": 1, "place_Å": "-3.32 -0.63 3.32", "from_the_nearest_atom_with_the_most_spin_Å": 2.22, "neighbours": "6 O at 2.17 to 2.22 Å", "spin_on_each_atom": {"HSE06": -0.004, "DD-PBE0": -0.004, "r²SCAN": -0.003, "PBEsol": -0.001}, "spin_in_its_sphere_in_HSE06": {"s": -0.003, "p": -0.003, "d": 0.001}, "isotropic_a_MHz": {"HSE06": -74.3, "DD-PBE0": -72.5, "r²SCAN": -78.7, "PBEsol": -65.3}, "axial_b_MHz": {"HSE06": -0.56, "DD-PBE0": -0.51, "r²SCAN": -0.32, "PBEsol": 0.69}, "principal_values_in_HSE06_MHz": [-75.4, -74.3, -73.2], "quadrupole_coupling_eQVzz/h_MHz": {"HSE06": 152, "DD-PBE0": 152, "r²SCAN": 141, "PBEsol": 144}, "η_in_HSE06": 0.21}, {"nucleus": "¹¹⁵In", "count": 1, "place_Å": "-3.31 -3.14 0.47", "from_the_nearest_atom_with_the_most_spin_Å": 3.86, "neighbours": "6 O at 2.12 to 2.26 Å", "spin_on_each_atom": {"HSE06": -0.004, "DD-PBE0": -0.004, "r²SCAN": -0.003, "PBEsol": -0.002}, "spin_in_its_sphere_in_HSE06": {"s": -0.003, "p": -0.003, "d": 0.001}, "isotropic_a_MHz": {"HSE06": -63.6, "DD-PBE0": -62.1, "r²SCAN": -64.5, "PBEsol": -51.5}, "axial_b_MHz": {"HSE06": -0.84, "DD-PBE0": -0.78, "r²SCAN": -0.53, "PBEsol": 0.09}, "principal_values_in_HSE06_MHz": [-65.3, -63.2, -62.4], "axis_of_b_in_HSE06": "0.85 0.47 -0.26", "quadrupole_coupling_eQVzz/h_MHz": {"HSE06": 157, "DD-PBE0": 157, "r²SCAN": 145, "PBEsol": 142}, "η_in_HSE06": 0.65}], "agreement_between_methods": {"about": "Each is against HSE06. The overlap is 1 − Σ|s − s′|/Σ(|s| + |s′|) over all atoms, and is 1 where their spins are the same. The counts and the mean are over the shells above that have a principal value of 5 MHz or more in HSE06, and the mean is of the changes' sizes, in the principal value whose axis lies nearest to that of HSE06's largest. DD-PBE0 has nearly HSE06's share of exact exchange in this host, so their agreement is little test.", "DD-PBE0": {"overlap_of_the_atoms'_spins": 0.99, "shells_with_the_same_sign_of_a": "8 of 8", "same_strongest_shell": true, "mean_change_in_the_largest_principal_value_percent": 2}, "r²SCAN": {"overlap_of_the_atoms'_spins": 0.87, "shells_with_the_same_sign_of_a": "8 of 8", "same_strongest_shell": true, "mean_change_in_the_largest_principal_value_percent": 11}, "PBEsol": {"overlap_of_the_atoms'_spins": 0.77, "shells_with_the_same_sign_of_a": "8 of 8", "same_strongest_shell": true, "mean_change_in_the_largest_principal_value_percent": 28}}, "host_crystal": {"space_group": "Ia-3", "primitive_cell_Å": ["5.0785 5.0785 5.0785", "5.0785 -5.0785 -5.0785", "-5.0785 5.0785 -5.0785"], "supercell_matrix": [[-1, 1, 0], [-1, -1, -2], [-1, -2, -1]], "nearest_image_Å": 14.4}, "run_times": ["a rough start in PBEsol or PBEsol+U, an HSE06 relaxation, and the couplings in HSE06 and then in the three other methods, in VASP (160 atoms): 7,965 s on 32 vCPUs (Intel Xeon)."]}